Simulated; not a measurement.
{"formula": "ZrVGe", "space_group": "I4/mmm", "property": "surface energy and work function", "of": {"face": "(1 0 1)", "terminations": ["Zr, with Ge at 0.71 Å beneath it as cut", "V, with Zr at 0.64 Å beneath it as cut"]}, "method": {"name": "r²SCAN on a slab", "program": "dft", "known_error": "In our r²SCAN tests on four faces of Fe and Ni, work functions were 0.25 to 1.0 eV too low, and Fe's mean surface energy matched measurement; other magnets' are untested."}, "notes": ["Those differ slightly, which adds to the error of any difference between the runs, and can by itself fail a check.", "The slab was started in the crystal's magnetic order, and no other was tried at the face.", "The surface stress is rough: in our test on one face of a metal, it went from 0.8 to 1.9 N/m with the mesh and the thickness.", "The moments are sizes, for each element's outermost atoms, however deep those lie. Each is within a sphere whose radius is about 0.4 of its atom's shortest bond, so a change in that bond at the face changes the value by that alone.", "The slab's two sides differ, so its energy and stress are their means, and any pair of numbers is in the order of the terminations.", "The slab is bare and stoichiometric. A learned potential (PET-OMat) chose its cut and starting positions, from which r²SCAN relaxed it, with its middle held. A reconstruction may have been missed, and no other thickness was tried."], "caution": "The crystal's structure or ground state is in some doubt; see the notes after the results.", "structure": {"cell": {"a": 3.759, "c": 14.547}, "sites": [["Zr", "4e", 0, 0, 0.1763], ["V", "4c", 0, 0.5, 0], ["Ge", "4e", 0, 0, 0.3721]], "relaxed_in": "r²SCAN", "starting_structure": "a calculated one from the Materials Project", "slab": {"atoms": 36, "thickness_A": 10.9, "surface_cell": {"a": 3.76, "b": 15.03, "gamma": 90.0}}}, "values": {"mean_surface_energy_J_per_m2": 2.49, "work_function_eV": [3.13, 3.46], "mean_tensile_surface_stress_averaged_over_directions_N_per_m": 1.1, "outer_atoms_move_out_from_slab_middle_A": [{"Zr": -0.26}, {"V": -0.07}], "moment_within_spheres_of_topmost_atoms_μB": [{"V": 1.68}, {"V": 2.21}], "their_moment_within_spheres_in_the_crystal_μB": [{"V": 1.26}, {"V": 1.26}]}, "ground_state": {"method": "r²SCAN", "program": "dft", "energy_above_hull_meV_per_atom": 0, "magnetic_order": "antiferromagnetic"}, "notes_on_the_results": {"notes": ["The cut breaks 14.2 Zr–Ge (2.75 Å), 14.2 Zr–V (3.18 Å), 10.6 Zr–Zr (3.42 to 3.76 Å), 7.1 V–Ge (2.64 Å) and 7.1 V–V (2.66 Å) bonds per nm², for the two new faces together.", "Another cut of this face gives 2.51 J/m², as the mean of its two sides.", "Another cut of this face gives 2.49 J/m².", "The remaining notes are on the crystal's structure and ground state.", "Only some starts reach its moments, and DFT often gives such a metal moments that the real one lacks, so this one's may not be real."]}, "run_times": {"this_property": ["The learned potential PET-OMat, first guess at the structure, which DFT may not use (12 atoms): 6 s on 4 vCPUs (AMD EPYC).", "The learned potential PET-OMat, screening and relaxations of candidate slabs, 3 runs (at most 96 atoms): from 38 s (1 face) to 2.6 min (12 faces) on 16 vCPUs, summing to 3.9 min.", "r²SCAN relaxation in a fixed cell, 6 runs (spin-polarised, cell with vacuum): from 46 s (12 atoms, 100 k-points, 5 steps) to 15 min (48 atoms, 20 k-points, 6 steps) on 16 vCPUs (AMD EPYC), summing to 41 min.", "r²SCAN single point, 9 runs (spin-polarised): from 28 s (12 atoms, 1,125 k-points) to 7.6 min (48 atoms, 45 k-points, cell with vacuum) on 16 vCPUs (AMD EPYC), summing to 30 min.", "r²SCAN relaxation in a fixed cell (36 atoms, 30 k-points, spin-polarised, cell with vacuum, 9 steps): 44 min on 16 vCPUs (AMD EPYC).", "Together these used 32 vCPU-hours.", "These runs were for 6 cuts of its faces together."]}}